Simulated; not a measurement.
{"formula": "EuRhAl4Si2", "space_group": "P4/mmm", "property": "magnetic moments under pressure", "method": {"name": "r²SCAN, from cells of slightly less and more volume with the shape and atoms relaxed, at 0 K", "program": "dft", "known_error": "In our tests of r²SCAN on three strongly magnetic metals, the net moment's fall with pressure was within 12% of the measured one in two of them, but three times too small in YFe₂, and in 29 crystals whose d ln m/d ln V was 1 or more, another meta-GGA found no magnetic order in half, and typically differed by a factor of two in the rest."}, "notes": ["The remaining notes are on the crystal's structure and ground state.", "r²SCAN puts Eu's filled 4f levels too high, which narrows the gap of a compound of divalent Eu or closes it, and its volume can be 5% too small.", "r²SCAN can choose the wrong magnetic order in a metal."], "caution": "The crystal's structure or ground state is in some doubt; see the notes after the results.", "values": {"log_moment_slope_with_log_volume": -0.04, "hydrostatic_bulk_modulus_GPa": 99.0}, "structure": {"cell": {"a": 4.172, "c": 8.226}, "sites": [["Eu", "1a", 0, 0, 0], ["Rh", "1b", 0, 0, 0.5], ["Al", "4i", 0, 0.5, 0.3321], ["Si", "2h", 0.5, 0.5, 0.1425]], "relaxed_in": "r²SCAN", "starting_structure": "a measured one from the Crystallography Open Database"}, "ground_state": {"method": "r²SCAN", "program": "dft", "energy_above_hull_meV_per_atom": 0, "magnetic_order": "antiferromagnetic", "kind_of_order_is_decided_in_this_method": false}, "notes_on_the_results": {"notes": ["With 2% less and more volume (steps of 0.02 in ln V), and the shape and atoms relaxed, in the same magnetic order, the pressure changes by +2.06 and −1.89 GPa, which is a bulk modulus of 99.0 GPa. Each 1% of volume changes a by 0.34% and c by 0.31%.", "The integral of the spin density's size, which is 0.90 μB per atom, changes by +0.08% when squeezed and by −0.07% when stretched, so d ln m/d ln V is −0.04.", "The remaining notes are on the crystal's structure and ground state.", "The magnetic order is undecided, since the lowest states are too close to rank with confidence."]}, "run_times": {"this_property": ["r²SCAN relaxation in a fixed cell, 5 runs (16 atoms, 294 k-points, spin-polarised): from 16 s (2 steps) to 27 s (4 steps) on 16 vCPUs (AMD EPYC), summing to 94 s."]}}